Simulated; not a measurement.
{"formula": "Ca6Cu2Au", "space_group": "Immm", "property": "Mössbauer parameters", "of": {"nucleus": "197Au"}, "method": {"name": "r²SCAN", "program": "dft", "known_error": "Those of linear gold(I) were 11 to 38% too small, and those of square-planar gold(III) up to 1.9 mm/s off, most of all where the measured one is near zero."}, "notes": ["Spin–orbit coupling is left out, which can move the gradients at and beside Au. In our tests it moved some heavy elements' by next to nothing, and Bi's in Bi₂Se₃ by over half.", "Where the asymmetry is near 1, the signs and Vzz's axis say little.", "The line was fitted to shifts from −1.47 to +2.45 mm/s, so one outside that range may be further off."], "caution": "Some of these results are doubtful; see the notes after them.", "values": {"sites": {"Au1": {"isomer_shift_mm_per_s": null, "quadrupole_splitting_mm_per_s": -0.7, "Vzz_1e21_V_per_m2": -5.93, "asymmetry": 0.86, "Vzz_axis": "along a"}, "Au2": {"isomer_shift_mm_per_s": null, "quadrupole_splitting_mm_per_s": 1.25, "Vzz_1e21_V_per_m2": 11.8, "asymmetry": 0.14, "Vzz_axis": "along b"}}}, "structure": {"cell": {"a": 9.775, "b": 10.064, "c": 10.471}, "sites": [["Ca", "8l", 0, 0.3084, 0.24], ["Ca", "8m", 0.1998, 0, 0.1726], ["Ca", "8n", 0.2739, 0.3228, 0], ["Cu", "4g", 0, 0.1266, 0], ["Cu", "4i", 0, 0, 0.3864], ["Au", "2b", 0, 0.5, 0.5], ["Au", "2d", 0.5, 0, 0.5]], "relaxed_in": "r²SCAN", "starting_structure": "a calculated one from the Alexandria database"}, "ground_state": {"method": "r²SCAN", "program": "dft", "energy_above_hull_meV_per_atom": 73, "magnetic_order": "none"}, "notes_on_the_results": {"notes": ["The parameters are for atoms at rest. Velocities are for the γ ray of 77.3 keV. The splitting has the sign of eQVzz, for the ground level's tabulated quadrupole moment Q of +547 mb (Stone, IAEA, INDC(NDS)-0833, 2021). A site's number counts its element's sites in the structure's order.", "At Au1 the isomer shift comes out as +4.68 mm/s.", "At Au1, a coarser mesh of k-points changes the quadrupole splitting by 0.04 mm/s.", "At Au2 the isomer shift comes out as +6.20 mm/s.", "By Löwdin's projections in the DFT code, Au1's d orbitals hold 9.74 electrons, and dxy + dx²−y² − (dxz + dyz)/2 − dz² is 0.00, with z along the axis of Vzz; Au2's d orbitals hold 9.70 electrons, and dxy + dx²−y² − (dxz + dyz)/2 − dz² is −0.02, with z along the axis of Vzz. These counts move charge from anions to cations, so they compare only between sites with like neighbours, and to about 0.03 electron. A positive imbalance makes Vzz more positive, but uneven p orbitals, which aren't counted, often outweigh it.", "The isomer shift is against a source in Pt, from the density at the nucleus by a straight line that is fitted to the measured shifts of 12 sites. It misses those by nearly a fifth of their range, so the shift isn't given as a value."]}, "run_times": {"this_property": ["r²SCAN single point with electric field gradients (18 atoms, 384 k-points): 4.1 min on 4 vCPUs (Intel Xeon).", "r²SCAN single point with electric field gradients on a coarser k-mesh as a check (18 atoms, 192 k-points): 2.8 min on 4 vCPUs (Intel Xeon).", "r²SCAN single point (18 atoms, 192 k-points): 41 s on 16 vCPUs (Intel Xeon).", "Together these used 39 vCPU-minutes."]}}